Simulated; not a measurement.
{"formula": "RbLiCu2(SO4)2(OH)·H2O", "space_group": "Cm", "property": "orbital make-up of the electronic states", "method": {"name": "r²SCAN+U (U = 3 eV on Cu), with Löwdin's projections of the states", "program": "our DFT code", "known_error": "In our tests on eleven compounds of Cr to Ni, VASP's U, which acts on other orbitals than our DFT code's, gave the d states 1 to 9 points more of the valence edge, in one made the lowest empty state another band's, and moved the d states' centre up by up to 0.4 eV and the anion's p down by up to 0.6 in the five where those were compared, while another choice of orbitals often changes a share by 10 to 60% of itself."}, "notes": ["Our DFT code projects the states on free atoms' orbitals, made orthogonal by Löwdin's method, and our own script averages over energy, so counts and shares are approximate.", "A shell's centre is the mean energy of the middle 80% of its filled states, over all its element's atoms, and its marks are the means around their 10% and 90% points. Its count includes its share of the bonds, so a formally empty shell has one too.", "Energies are from the valence-band top, and states are counted down to −12 eV, or −17 for Rb 4p. A shell may have gaps between its marks, so its centre is a mean and needn't be a level. Weight in a distant band can pull a mark far out, and the centre too.", "The U lowers the filled states of the shell that it acts on and raises the empty ones, so these figures depend on its size.", "The shares of the highest filled and the lowest empty state are means over any states that are degenerate with them. Those within 0.3 eV can differ, since a flatter band nearby can outweigh that state.", "The rest of the states lies in shells that aren't named, such as most elements' outer s, or in no orbital, as between the atoms. Most metals' empty p shells aren't projected on, so their neighbours' counts and shares take in part of that weight.", "These states are calculated without spin–orbit coupling, which would split Rb 4p.", "The remaining notes are on the crystal's structure and ground state.", "In our tests on ten oxides and oxychlorides of divalent Cu, the gap in r²SCAN with a U missed measured ones by 0.4 eV on average, and was from 1.0 too narrow to 0.4 too wide.", "r²SCAN+U can choose the wrong magnetic order, or give one to a crystal that really has none."], "caution": "Some of these results are doubtful; see the notes after them.", "values": {"filled_shells": {"Rb 4p": {"electrons_per_atom": 6.0, "centre_eV": -10.31, "lower_mark_eV": -10.7, "upper_mark_eV": -9.6}, "Cu 3d": {"electrons_per_atom": 9.5, "centre_eV": -2.86, "lower_mark_eV": -5.1, "upper_mark_eV": -1.5}, "H 1s": {"electrons_per_atom": 0.3, "centre_eV": -9.48, "lower_mark_eV": -11.1, "upper_mark_eV": -6.5}, "S 3p": {"electrons_per_atom": 1.2, "centre_eV": -8.15, "lower_mark_eV": -9.0, "upper_mark_eV": -5.8}, "O 2p": {"electrons_per_atom": 5.0, "centre_eV": -5.24, "lower_mark_eV": -9.2, "upper_mark_eV": -2.4}}, "shares_within_0.3_eV_of_the_valence_band_top_percent": {"Cu 3d": 80, "O 2p": 13, "the rest": 6}, "shares_within_0.3_eV_of_the_conduction_band_bottom_percent": {"Cu 3d": 72, "O 2p": 23, "the rest": 5}, "shares_of_the_highest_filled_state_percent": {"Cu 3d": 81, "O 2p": 12, "the rest": 6}, "shares_of_the_lowest_empty_state_percent": {"Cu 3d": 74, "O 2p": 20, "the rest": 6}, "other_spins_edge_below_the_valence_band_top_eV": 1.42, "other_spins_edge_above_the_conduction_band_bottom_eV": 2.54, "top_and_bottom_have_opposite_spins": false}, "structure": {"cell": {"a": 9.685, "b": 6.278, "c": 7.67, "beta": 106.17}, "sites": [["Rb", "2a", -0.0053, 0, -0.0047], ["Li", "2a", 0.3295, 0, 0.7741], ["Cu", "4b", 0.1837, 0.255, 0.451], ["H", "2a", 0.0762, 0, 0.6268], ["H", "2a", 0.7096, 0, 0.1797], ["H", "2a", 0.8561, 0, 0.3286], ["S", "2a", 0.3804, 0, 0.2099], ["S", "2a", 0.5859, 0, 0.7668], ["O", "2a", 0.1588, 0, 0.5802], ["O", "2a", 0.2622, 0, 0.3027], ["O", "2a", 0.3143, 0, 0.0121], ["O", "2a", 0.68, 0, 0.6386], ["O", "2a", 0.6819, 0, 0.953], ["O", "2a", 0.7532, 0, 0.3134], ["O", "4b", -0.0086, 0.3105, 0.7323], ["O", "4b", 0.4683, 0.1943, 0.2646]], "relaxed_in": "r²SCAN+U (U = 3 eV on Cu)", "starting_structure": "a calculated one from the Alexandria database"}, "ground_state": {"method": "r²SCAN+U", "program": "our DFT code", "energy_above_hull_meV_per_atom": 57, "magnetic_order": "ferromagnetic", "kind_of_order_is_decided_in_this_method": false}, "notes_on_the_results": {"notes": ["What a shell has below the lowest energy that is counted, as in the 2s bands of N, O and F, is left out, so its count can be short. That limit may run through a band here, so the marks and centres of H 1s may depend on it.", "The highest energy at which Rb 4p holds most of the states is −10.04 eV, and the next band begins 0.75 eV above that.", "The remaining notes are on the crystal's structure and ground state.", "Another structure of this formula, one from the Materials Project in space group P1, lies 18 meV per atom below the crystal.", "The lowest calculated mixture of competing phases rests on the fitted energy of Cu, with which that metal's compounds are usually off by 0.1 eV for each of its atoms, and seldom by over 0.3. Alloys and other metal-rich compounds of Cu are left out in r²SCAN+U, and one of them might lower the mixture.", "The magnetic order is undecided, since the lowest states are too close to rank with confidence.", "The electrons with a U may settle in several states, and this is the lowest that a search found in this cell."]}, "run_times": {"this_property": ["Our DFT code, r²SCAN+U single point with density of states (19 atoms, 144 k-points, 968-point k-mesh for the density of states, spin-polarised): 2.8 min on 16 vCPUs (Intel Xeon)."]}}